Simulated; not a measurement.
{"formula": "Cs2Pb3Br8", "space_group": "C2/m", "property": "refractive index and optical absorption", "method": {"name": "r²SCAN with spin–orbit coupling, by independent particles, with the shift that would give HSE06's gap without the coupling, and without excitons, local fields or phonons", "program": "dft", "known_error": "In our tests it missed 15 measured gaps of compounds of Tl, Pb or Bi by 0.4 eV on average, mostly too low, and eight refractive indices were 4% too high."}, "notes": ["Each transition is smeared by 0.1 eV, which limits how well an onset is placed.", "In our tests on five halides of Tl or Pb, HSE06's gap with the coupling was 0.4 to 1.0 eV narrower than the measured one.", "The remaining notes are on the crystal's structure and ground state.", "Without spin–orbit coupling, the gap in r²SCAN+rVV10 of a halide of Tl or Pb is typically about 10% too narrow.", "With spin–orbit coupling a gap in r²SCAN+rVV10 is usually too narrow, so it needn't be nearer the real one than the gap without."], "values": {"refractive_index_at_long_wavelengths": 1.93, "electronic_permittivity": 3.74, "refractive_index_at_589_nm": 2.03, "refractive_index_at_589_nm_by_polarisation": {"at 3° from a": 2.01, "nearly perpendicular to the ab plane": 2.04, "along b": 2.04}, "birefringence_at_long_wavelengths": 0.022, "birefringence_at_589_nm": 0.03, "abbe_number": 13, "onset_of_direct_absorption_at_1_per_μm_eV": 3.54, "onset_above_band_gap_eV": 0.16, "onset_of_direct_absorption_at_10_per_μm_eV": 3.76, "direct_absorption_at_589_nm_per_μm": 0, "efficiency_of_an_ideal_solar_cell_0.5_μm_thick_by_direct_absorption_percent": 1.3}, "structure": {"cell": {"a": 17.147, "b": 8.809, "c": 7.783, "beta": 107.71}, "sites": [["Cs", "4i", 0.2636, 0, 0.8246], ["Pb", "2a", 0, 0, 0], ["Pb", "4h", 0, 0.2573, 0.5], ["Br", "4i", 0.106, 0, 0.3949], ["Br", "4i", 0.3862, 0, 0.5319], ["Br", "8j", 0.1024, 0.2368, 0.891]], "relaxed_in": "r²SCAN+rVV10", "starting_structure": "a calculated one from the Alexandria database"}, "ground_state": {"method": "r²SCAN+rVV10", "program": "dft", "energy_above_hull_meV_per_atom": 65, "magnetic_order": "none"}, "notes_on_the_results": {"notes": ["Every transition is moved up by 0.44 eV, which without the coupling would make the least direct gap 3.91 eV, as in HSE06. The coupling narrows r²SCAN's least direct gap by 0.53 eV, to 2.94 eV, which the shift makes 3.38 eV. It narrows r²SCAN's band gap by 0.53 eV, and the same change turns the 3.91 eV in HSE06 into 3.38 eV.", "Some polarisation reaches 1 per μm at 3.48 eV, and at 3.58 eV all of them do, a spread of 0.10 eV. The first polarisation lies at 16° from c and the last at 29° from a, 85° apart.", "Up to 10 eV, the mean ε₂, smoothed by 0.1 eV, has peaks of 3.3 at 4.4 eV, 4.9 at 5.3 eV and 4.9 at 6.4 eV.", "Without the coupling, by the same functional and shift, absorption would reach 1 per μm at 4.22 eV, which is 0.31 eV above its band gap of 3.91 eV; the spread between polarisations would be 0.24 eV; the index at 589 nm would be 1.97; the Abbe number would be 18.0; a film's efficiency would be 0.0%."]}, "run_times": {"this_property": ["r²SCAN single point, 2 runs (13 atoms): 17 s (24 k-points) and 42 s (75 k-points) on 4 vCPUs (Intel Xeon).", "r²SCAN single point with band energies (13 atoms, 24 k-points, bands at 66 k-points): 13 s on 16 vCPUs (Intel Xeon).", "r²SCAN single point with band energies (13 atoms, 24 k-points, bands at 13 k-points): 24 s on 4 vCPUs (Intel Xeon).", "HSE06 single point with band energies (13 atoms, 12 k-points, bands at 6 k-points): 28 s on 16 vCPUs (Intel Xeon).", "r²SCAN+SOC single point with band energies (13 atoms, 24 k-points, with a search for the band edges over many further k-points): 37 s on 16 vCPUs (Intel Xeon).", "r²SCAN+SOC single point with independent-particle optics (13 atoms, 48 k-points, 384-point k-mesh for the optics, 302 bands): 4.2 min on 16 vCPUs (AMD EPYC).", "r²SCAN single point with independent-particle optics (13 atoms, 48 k-points, 384-point k-mesh for the optics, 151 bands): 88 s on 16 vCPUs (Intel Xeon).", "r²SCAN single point with independent-particle optics (13 atoms, 32 k-points, 151 bands, k·p interpolation between the k-points): 2.6 min on 4 vCPUs (Intel Xeon).", "Together these used 2.1 vCPU-hours."]}}